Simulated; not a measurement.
{"formula": "Pu3PO3", "space_group": "R-3", "property": "band gap", "method": {"name": "HSE06, without phonons or spin–orbit coupling", "program": "dft", "known_error": "We have no test on such magnets, and in our tests on four magnetic dioxides of actinides HSE06 missed the measured gap by 0.3 eV on average."}, "notes": ["The least direct gap is taken within one spin.", "HSE06's band edges were sought on its k-mesh, at points where the ground state's bands lie at or near their edges, and where its own levels pointed to a narrower gap. So a place that symmetry doesn't fix is usually taken from those bands, and is only rough.", "HSE06 with spin–orbit coupling isn't set up here for magnets.", "Spin–orbit coupling, which is left out, splits a partly filled f shell, and may change this gap markedly.", "Coordinates of k are in the reciprocal axes of the conventional cell.", "The remaining notes are on the crystal's structure and ground state.", "A partly filled 5f shell has several states in r²SCAN, and a calculation can end in one that is up to 0.1 eV per atom above the lowest, with another gap and another ranking of the magnetic orders. In our tests, r²SCAN's volumes for metals with moments on plutonium ran from 6% too small to 10% too large.", "The ground state's moments on plutonium are the spins alone, without the orbital moments that spin–orbit coupling brings. The real moments on plutonium, and their order, may be quite different, and in many such metals they vanish.", "DFT can miss strong correlation in the 5f bands of plutonium, so the real states at the Fermi level may be quite different.", "Without a U, r²SCAN can turn an insulating oxide or halide with moments into a metal.", "r²SCAN can give a metal moments that are too large, or that the real one lacks, and can choose the wrong order."], "caution": "The crystal's structure or ground state is in some doubt; see the notes after the results.", "values": {"band_gap_eV": 0.16, "gap_type": "indirect", "valence_top_at": "near k = (0.25, 0.25, 1.5)", "conduction_bottom_at": "Γ", "least_direct_gap_eV": 0.42, "least_direct_gap_at": "near k = (0, 0, 0.34)", "band_gap_with_spin_orbit_eV": null}, "structure": {"cell": {"a": 6.735, "c": 20.419}, "sites": [["Pu", "18f", 0.0028, 0.3515, 0.4062], ["P", "6c", 0, 0, 0.1661], ["O", "18f", 0.0053, 0.3185, 0.6244]], "relaxed_in": "r²SCAN", "starting_structure": "a calculated one from the Alexandria database"}, "ground_state": {"method": "r²SCAN", "program": "dft", "energy_above_hull_meV_per_atom": 69, "band_gap_eV": 0.0, "band_gap_with_spin_orbit_eV": 0.0, "magnetic_order": "ferromagnetic"}, "notes_on_the_results": {"notes": ["Both edges belong to the majority spin.", "The remaining notes are on the crystal's structure and ground state.", "Spin–orbit coupling takes the ground state's density of states at the Fermi level from 0.56 to 1.01 per eV per atom. So large a change may come from a sharp peak, and is then unreliable."]}, "run_times": {"this_property": ["HSE06 single point with band energies, 4 runs (14 atoms, 4×4×4 k-mesh, spin-polarised): from 16 min (bands at 7 k-points) to 57 min (bands at 2 k-points) on 16 vCPUs, summing to 3.0 h.", "HSE06 single point with band energies (14 atoms, 4×4×4 k-mesh, bands at 2 k-points, spin-polarised): 8.2 min on 32 vCPUs (Intel Xeon).", "PBEsol+U single point, 2 runs (14 atoms, 16 k-points, spin-polarised): 21 s to 3.1 min each on 4 vCPUs (Intel Xeon).", "PBEsol+U search for the lowest filling of the orbitals (14 atoms, 16 k-points, spin-polarised, light settings): 4.3 min on 4 vCPUs (Intel Xeon).", "Together these used 52 vCPU-hours."]}}